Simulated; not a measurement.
{"formula": "MgAlNpO6", "space_group": "P-31c", "property": "refractive index and optical absorption", "method": {"name": "r²SCAN by independent particles, moved to HSE06's gap, without excitons, local fields, phonons or spin–orbit coupling", "program": "dft", "known_error": "In our tests on 54 crystals with direct gaps over 1.2 eV, it missed the refractive index measured below the gap by 3% on average, while Abbe numbers were about a quarter too high, and absorption near the edge was often only half the measured."}, "notes": ["The onsets share the error of HSE06's gap. In our three tests on gaps that end in an empty f level, HSE06 without spin–orbit coupling lay 0 to 1.1 eV above the measured optical gap.", "The remaining notes are on the crystal's structure and ground state.", "Where empty 5f levels set the gap, that in r²SCAN can be far narrower than a hybrid functional's, and we haven't tested it against measurement.", "With spin–orbit coupling a gap in r²SCAN is usually too narrow, so it needn't be nearer the real one than the gap without."], "caution": "Some of these results are doubtful; see the notes after them.", "structure": {"cell": {"a": 5.121, "c": 8.918}, "sites": [["Mg", "2b", 0, 0, 0], ["Al", "2c", "1/3", "2/3", 0.25], ["Np", "2d", "2/3", "1/3", 0.25], ["O", "12i", 0.0159, 0.3557, 0.1352]], "relaxed_in": "r²SCAN", "starting_structure": "a calculated one from the Alexandria database"}, "values": {"refractive_index_at_long_wavelengths": 2.18, "electronic_permittivity": 4.74, "refractive_index_at_589_nm": 2.29, "refractive_index_at_589_nm_by_polarisation": {"across c": 2.35, "along c": 2.15}, "birefringence_at_long_wavelengths": 0.19, "birefringence_at_589_nm": 0.199, "abbe_number": null, "onset_of_direct_absorption_at_1_per_μm_eV": 2.82, "onset_above_band_gap_eV": 0.18, "onset_of_direct_absorption_at_10_per_μm_eV": 3.8, "direct_absorption_at_589_nm_per_μm": 0, "efficiency_of_an_ideal_solar_cell_0.5_μm_thick_by_direct_absorption_percent": 6.9}, "ground_state": {"method": "r²SCAN", "program": "dft", "energy_above_hull_meV_per_atom": 140, "magnetic_order": "none"}, "notes_on_the_results": {"notes": ["Every transition is moved up by 1.62 eV, which makes the least direct gap 2.64 eV, as in HSE06. That is also its band gap.", "The transition across r²SCAN's least direct gap, at Γ, is forbidden or nearly so: its Kane energy 2|p|²/m is under 0.01 eV. No transition at that point up to 3.0 eV higher has a mean Kane energy of 1 eV.", "The polarisations' onsets lie close together: their spread, from where one reaches 1 per μm to where all do, is 0.04 eV.", "Up to 10 eV, the mean ε₂, smoothed by 0.1 eV, has peaks of 1.1 at 3.1 eV, 4.3 at 4.6 eV and 6.3 at 7.4 eV.", "The mean index rises by 0.1178 from 656 to 486 nm, for an Abbe number of 10.9, which doesn't count, since the crystal absorbs at or near those wavelengths.", "Sunlight (AM1.5G) offers 4.6 mA/cm² above the band gap of 2.64 eV, of which a film 500 nm thick on a mirror, with no reflection at its front, absorbs 3.2. With only the radiative loss of a perfect absorber with that gap, a film's efficiency would be 6.9%. That is as uncertain as the absorption near the edge.", "The shift exceeds the gap that it corrects, so the strength of the absorption near the edge is uncertain. With an empty 5f shell, the real absorption can begin far under HSE06's gap. UO₃'s begins about 1 eV under it (Wei et al., Chem. Sci. 16, 6744, 2025), and uranyl salts absorb from 2.5 eV (Skrodzki et al., Sci. Rep. 8, 11629, 2018), though our HSE06 gives UO₂F₂ a gap of 5.0 eV. If p, d or f levels of Np form a band edge, spin–orbit coupling mixes them, which can brighten a weak or forbidden transition, though not one that parity forbids. r²SCAN misplaces the f levels of Np, so the transitions from or to them are unreliable.", "Spin–orbit coupling, which is left out, narrows the least direct gap by 0.25 eV, and may move the onsets by as much."]}, "run_times": {"this_property": ["HSE06 single point with band energies (18 atoms, 75 k-points, bands at 3 k-points): 65 s on 16 vCPUs (Intel Xeon).", "r²SCAN single point with independent-particle optics, 2 runs (18 atoms, 96 k-points): 14 s (1 k-point for the optics, 47 empty bands) and 4.4 min (72 empty bands, k·p interpolation between the k-points) on 4 vCPUs (Intel Xeon).", "Together these used 36 vCPU-minutes."]}}